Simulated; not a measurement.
{"formula": "Sr2LuSbO6", "space_group": "C2/m", "property": "refractive index and optical absorption", "method": {"name": "r²SCAN by independent particles, moved to HSE06's gap, without excitons, local fields, phonons or spin–orbit coupling", "program": "dft", "known_error": "In our tests on 54 crystals with direct gaps over 1.2 eV, it missed the refractive index measured below the gap by 3% on average, while Abbe numbers were about a quarter too high, and absorption near the edge was often only half the measured."}, "notes": ["If p, d or f levels of Sb form a band edge, spin–orbit coupling mixes them, which can shrink the spread between polarisations.", "r²SCAN puts lutetium's filled 4f level too high, so it may form the valence top here or mix into it, where a real crystal's doesn't.", "The remaining notes are on the crystal's structure and ground state.", "The gap in r²SCAN is typically 20 to 30% too narrow, by our tests.", "With spin–orbit coupling a gap in r²SCAN is usually too narrow, so it needn't be nearer the real one than the gap without."], "values": {"refractive_index_at_long_wavelengths": 1.89, "electronic_permittivity": 3.57, "refractive_index_at_589_nm": 1.92, "refractive_index_at_589_nm_by_polarisation": {"along b": 1.91, "nearly perpendicular to the bc plane": 1.91, "at 4° from c": 1.93}, "birefringence_at_long_wavelengths": 0.017, "birefringence_at_589_nm": 0.017, "abbe_number": 48, "onset_of_direct_absorption_at_1_per_μm_eV": 5.67, "onset_above_band_gap_eV": 0.17, "onset_of_direct_absorption_at_10_per_μm_eV": 6.31, "direct_absorption_at_589_nm_per_μm": 0, "efficiency_of_an_ideal_solar_cell_0.5_μm_thick_by_direct_absorption_percent": 0.0}, "structure": {"cell": {"a": 9.984, "b": 5.789, "c": 5.825, "beta": 125.23}, "sites": [["Sr", "4i", 0.2483, 0, 0.7396], ["Lu", "2a", 0, 0, 0], ["Sb", "2d", 0, 0.5, 0.5], ["O", "4i", 0.2629, 0, 0.1866], ["O", "8j", 0.0418, 0.2597, 0.3053]], "relaxed_in": "r²SCAN", "starting_structure": "a calculated one from the Alexandria database"}, "ground_state": {"method": "r²SCAN", "program": "dft", "energy_above_hull_meV_per_atom": 0, "magnetic_order": "none"}, "notes_on_the_results": {"notes": ["Every transition is moved up by 0.99 eV, which makes the least direct gap 5.64 eV, as in HSE06. The band gap in HSE06 is 5.50 eV, and without phonons nothing is absorbed between the two.", "The transition across r²SCAN's least direct gap, at Γ, is allowed: its Kane energy 2|p|²/m is 2.24 eV, as a mean over polarisations. That is summed over the 2 transitions within about 0.03 eV of the lowest. Another strong transition lies only 0.07 eV higher, and isn't counted.", "Some polarisation reaches 1 per μm at 5.64 eV, and at 5.75 eV all of them do, a spread of 0.11 eV. The first polarisation lies along b and the last at 9° from c, 90° apart.", "Up to 13 eV, the mean ε₂, smoothed by 0.1 eV, has peaks of 1.9 at 6.7 eV, 5.0 at 8.5 eV and 5.2 at 10.3 eV.", "The onsets share the error of HSE06's gap. In our tests on crystals other than halides to which it gave 4 to 6 eV, HSE06 missed 14 measured band gaps by 0.4 eV on average, nearly always too narrow, and 28 edges of absorption by as much, either way."]}, "run_times": {"this_property": ["HSE06 single point with band energies (10 atoms, 48 k-points, bands at 5 k-points): 16 s on 16 vCPUs (Intel Xeon).", "r²SCAN single point with independent-particle optics (10 atoms, 5×5×5 k-mesh, 94 bands, k·p interpolation between the k-points): 83 s on 4 vCPUs (Intel Xeon).", "r²SCAN single point with independent-particle optics (10 atoms, 5×5×5 k-mesh, 1 k-point for the optics, 35 empty bands): 36 s on 4 vCPUs (Intel Xeon).", "Together these used 12 vCPU-minutes."]}}